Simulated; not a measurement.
{"series": "A free film of a compound in the phase monoclinic (P2₁/c) with (-111) faces, 6 layers of cations thick, at its crystal's own lattice, bare, doped with 1 × (1 Si for the host's cation) in the cell", "what_changes": "the compound", "about": "These values are gathered from the members' own records, and the series may have further members that aren't given here. A pair of members is compared in the methods that have both. The methods disagree on it if two put it in opposite orders, each by more than any stated margin, and it's otherwise too close to tell if one is within that margin. Signs are counted likewise. A percentage is null where the mean size is within the margin. Agreement between methods doesn't show that they're right.", "quantities": [{"quantity": "the segregation energy from the middle to the top layer, in eV for each atom of the first-named dopant", "methods_and_checks": ["Single points, in VASP unless another code is named, on r²SCAN+rVV10 structures that the learned potential PET-MAD searched, at 0 K with static nuclei. One-shot HSE06 is HSE06's energy and levels on r²SCAN+rVV10's orbitals, without self-consistency. Each member is in the lowest form that was found to keep its phase and its dopants' depth, and their sites in those needn't be alike. r²SCAN+rVV10's segregation energies, against 4 estimated from annealed surfaces (Y in ZrO2 and Al2O3, Ca in MgO and Mg in Al2O3): 143% off on average (our mark is 50%), and 3 are too large in size; 4 of 4 have the right sign. This missed our marks. Their trends across dopants, and the solution energies, are unchecked. A search with twice the effort, from another seed, found a lower form, by over 0.05 eV a cell, in 3 of 35 of the dopants' depths that keep their phase. The largest gain was 1.05 eV a cell, or 70% of their mean solution energy."], "members": [{"member": "HfO2", "r²SCAN+rVV10": -1.114, "r²SCAN": -1.147, "PBEsol": -0.885, "LDA": -0.819, "one-shot HSE06": -1.224}, {"member": "ZrO2", "r²SCAN+rVV10": -1.146, "r²SCAN": -1.111, "PBEsol": -1.111, "LDA": -1.158, "one-shot HSE06": -1.22}, {"member": "Hf0.5Zr0.5O2", "r²SCAN+rVV10": -1.154, "r²SCAN": -1.113, "PBEsol": -1.077, "LDA": -1.105, "one-shot HSE06": -1.178}], "agreement": {"margin": 0.03, "all methods": {"on_each_member's_sign": {"agree": 3, "disagree": 0}, "on_each_pair's_order": {"agree": 0, "disagree": 2, "too_close_to_tell": 1}}, "r²SCAN against r²SCAN+rVV10": {"on_each_member's_sign": {"agree": 3, "disagree": 0}, "on_each_pair's_order": {"agree": 0, "disagree": 2, "too_close_to_tell": 1}, "mean_difference": 0.0143, "mean_absolute_difference_as_percent_of_the_mean_size": 3.2, "mean_absolute_difference_in_changes_between_members_as_percent_of_their_mean_size": null}, "PBEsol against r²SCAN+rVV10": {"on_each_member's_sign": {"agree": 3, "disagree": 0}, "on_each_pair's_order": {"agree": 2, "disagree": 0, "too_close_to_tell": 1}, "mean_difference": 0.114, "mean_absolute_difference_as_percent_of_the_mean_size": 10.0, "mean_absolute_difference_in_changes_between_members_as_percent_of_their_mean_size": null}, "LDA against r²SCAN+rVV10": {"on_each_member's_sign": {"agree": 3, "disagree": 0}, "on_each_pair's_order": {"agree": 2, "disagree": 0, "too_close_to_tell": 1}, "mean_difference": 0.111, "mean_absolute_difference_as_percent_of_the_mean_size": 10.4, "mean_absolute_difference_in_changes_between_members_as_percent_of_their_mean_size": null}, "one-shot HSE06 against r²SCAN+rVV10": {"on_each_member's_sign": {"agree": 3, "disagree": 0}, "on_each_pair's_order": {"agree": 0, "disagree": 1, "too_close_to_tell": 2}, "mean_difference": -0.0693, "mean_absolute_difference_as_percent_of_the_mean_size": 6.1, "mean_absolute_difference_in_changes_between_members_as_percent_of_their_mean_size": null}}}, {"quantity": "the segregation energy from the middle to the second layer, in eV for each atom of the first-named dopant", "methods_and_checks": ["Single points, in VASP unless another code is named, on r²SCAN+rVV10 structures that the learned potential PET-MAD searched, at 0 K with static nuclei. One-shot HSE06 is HSE06's energy and levels on r²SCAN+rVV10's orbitals, without self-consistency. Each member is in the lowest form that was found to keep its phase and its dopants' depth, and their sites in those needn't be alike. r²SCAN+rVV10's segregation energies, against 4 estimated from annealed surfaces (Y in ZrO2 and Al2O3, Ca in MgO and Mg in Al2O3): 143% off on average (our mark is 50%), and 3 are too large in size; 4 of 4 have the right sign. This missed our marks. Their trends across dopants, and the solution energies, are unchecked. A search with twice the effort, from another seed, found a lower form, by over 0.05 eV a cell, in 3 of 35 of the dopants' depths that keep their phase. The largest gain was 1.05 eV a cell, or 70% of their mean solution energy."], "members": [{"member": "HfO2", "r²SCAN+rVV10": -0.103, "r²SCAN": -0.095, "PBEsol": -0.051, "LDA": -0.079, "one-shot HSE06": -0.077}, {"member": "ZrO2", "r²SCAN+rVV10": -0.058, "r²SCAN": -0.044, "PBEsol": -0.114, "LDA": -0.169, "one-shot HSE06": -0.104}, {"member": "Hf0.5Zr0.5O2", "r²SCAN+rVV10": -0.035, "r²SCAN": -0.019, "PBEsol": -0.014, "LDA": -0.022, "one-shot HSE06": 0.007}], "agreement": {"margin": 0.03, "all methods": {"on_each_member's_sign": {"agree": 2, "disagree": 0, "too_close_to_tell": 1}, "on_each_pair's_order": {"agree": 1, "disagree": 1, "too_close_to_tell": 1}}, "r²SCAN against r²SCAN+rVV10": {"on_each_member's_sign": {"agree": 2, "disagree": 0, "too_close_to_tell": 1}, "on_each_pair's_order": {"agree": 2, "disagree": 0, "too_close_to_tell": 1}, "mean_difference": 0.0127, "mean_absolute_difference_as_percent_of_the_mean_size": 19.4, "mean_absolute_difference_in_changes_between_members_as_percent_of_their_mean_size": 11.8}, "PBEsol against r²SCAN+rVV10": {"on_each_member's_sign": {"agree": 2, "disagree": 0, "too_close_to_tell": 1}, "on_each_pair's_order": {"agree": 1, "disagree": 1, "too_close_to_tell": 1}, "mean_difference": 0.00567, "mean_absolute_difference_as_percent_of_the_mean_size": 65.8, "mean_absolute_difference_in_changes_between_members_as_percent_of_their_mean_size": 158.8}, "LDA against r²SCAN+rVV10": {"on_each_member's_sign": {"agree": 2, "disagree": 0, "too_close_to_tell": 1}, "on_each_pair's_order": {"agree": 1, "disagree": 1, "too_close_to_tell": 1}, "mean_difference": -0.0247, "mean_absolute_difference_as_percent_of_the_mean_size": 75.5, "mean_absolute_difference_in_changes_between_members_as_percent_of_their_mean_size": 198.5}, "one-shot HSE06 against r²SCAN+rVV10": {"on_each_member's_sign": {"agree": 2, "disagree": 0, "too_close_to_tell": 1}, "on_each_pair's_order": {"agree": 1, "disagree": 0, "too_close_to_tell": 2}, "mean_difference": 0.00733, "mean_absolute_difference_as_percent_of_the_mean_size": 58.2, "mean_absolute_difference_in_changes_between_members_as_percent_of_their_mean_size": 129.4}}}, {"quantity": "the segregation energy from the second to the top layer, in eV for each atom of the first-named dopant", "methods_and_checks": ["Single points, in VASP unless another code is named, on r²SCAN+rVV10 structures that the learned potential PET-MAD searched, at 0 K with static nuclei. One-shot HSE06 is HSE06's energy and levels on r²SCAN+rVV10's orbitals, without self-consistency. Each member is in the lowest form that was found to keep its phase and its dopants' depth, and their sites in those needn't be alike. r²SCAN+rVV10's segregation energies, against 4 estimated from annealed surfaces (Y in ZrO2 and Al2O3, Ca in MgO and Mg in Al2O3): 143% off on average (our mark is 50%), and 3 are too large in size; 4 of 4 have the right sign. This missed our marks. Their trends across dopants, and the solution energies, are unchecked. A search with twice the effort, from another seed, found a lower form, by over 0.05 eV a cell, in 3 of 35 of the dopants' depths that keep their phase. The largest gain was 1.05 eV a cell, or 70% of their mean solution energy."], "members": [{"member": "HfO2", "r²SCAN+rVV10": -1.011, "r²SCAN": -1.052, "PBEsol": -0.834, "LDA": -0.74, "one-shot HSE06": -1.147}, {"member": "ZrO2", "r²SCAN+rVV10": -1.088, "r²SCAN": -1.067, "PBEsol": -0.997, "LDA": -0.989, "one-shot HSE06": -1.116}, {"member": "Hf0.5Zr0.5O2", "r²SCAN+rVV10": -1.119, "r²SCAN": -1.093, "PBEsol": -1.063, "LDA": -1.083, "one-shot HSE06": -1.185}], "agreement": {"margin": 0.03, "all methods": {"on_each_member's_sign": {"agree": 3, "disagree": 0}, "on_each_pair's_order": {"agree": 1, "disagree": 1, "too_close_to_tell": 1}}, "r²SCAN against r²SCAN+rVV10": {"on_each_member's_sign": {"agree": 3, "disagree": 0}, "on_each_pair's_order": {"agree": 1, "disagree": 0, "too_close_to_tell": 2}, "mean_difference": 0.002, "mean_absolute_difference_as_percent_of_the_mean_size": 2.7, "mean_absolute_difference_in_changes_between_members_as_percent_of_their_mean_size": 62.0}, "PBEsol against r²SCAN+rVV10": {"on_each_member's_sign": {"agree": 3, "disagree": 0}, "on_each_pair's_order": {"agree": 3, "disagree": 0}, "mean_difference": 0.108, "mean_absolute_difference_as_percent_of_the_mean_size": 10.1, "mean_absolute_difference_in_changes_between_members_as_percent_of_their_mean_size": 112.0}, "LDA against r²SCAN+rVV10": {"on_each_member's_sign": {"agree": 3, "disagree": 0}, "on_each_pair's_order": {"agree": 3, "disagree": 0}, "mean_difference": 0.135, "mean_absolute_difference_as_percent_of_the_mean_size": 12.6, "mean_absolute_difference_in_changes_between_members_as_percent_of_their_mean_size": 217.6}, "one-shot HSE06 against r²SCAN+rVV10": {"on_each_member's_sign": {"agree": 3, "disagree": 0}, "on_each_pair's_order": {"agree": 2, "disagree": 1}, "mean_difference": -0.0767, "mean_absolute_difference_as_percent_of_the_mean_size": 7.1, "mean_absolute_difference_in_changes_between_members_as_percent_of_their_mean_size": 100.0}}}, {"quantity": "the solution energy in the middle, against the dopants' and the host's own compounds, in eV for each atom of the first-named dopant", "methods_and_checks": ["Single points, in VASP unless another code is named, on r²SCAN+rVV10 structures that the learned potential PET-MAD searched, at 0 K with static nuclei. One-shot HSE06 is HSE06's energy and levels on r²SCAN+rVV10's orbitals, without self-consistency. Each member is in the lowest form that was found to keep its phase and its dopants' depth, and their sites in those needn't be alike. r²SCAN+rVV10's segregation energies, against 4 estimated from annealed surfaces (Y in ZrO2 and Al2O3, Ca in MgO and Mg in Al2O3): 143% off on average (our mark is 50%), and 3 are too large in size; 4 of 4 have the right sign. This missed our marks. Their trends across dopants, and the solution energies, are unchecked. A search with twice the effort, from another seed, found a lower form, by over 0.05 eV a cell, in 3 of 35 of the dopants' depths that keep their phase. The largest gain was 1.05 eV a cell, or 70% of their mean solution energy."], "members": [{"member": "HfO2", "r²SCAN+rVV10": 2.142, "r²SCAN": 2.258, "PBEsol": 1.895, "LDA": 1.755, "one-shot HSE06": 2.338}, {"member": "ZrO2", "r²SCAN+rVV10": 2.078, "r²SCAN": 2.124, "PBEsol": 1.995, "LDA": 1.968, "one-shot HSE06": 2.2}, {"member": "Hf0.5Zr0.5O2", "r²SCAN+rVV10": 2.104, "r²SCAN": 2.152, "PBEsol": 1.999, "LDA": 1.948, "one-shot HSE06": 2.218}], "agreement": {"margin": 0.03, "all methods": {"on_each_member's_sign": {"agree": 3, "disagree": 0}, "on_each_pair's_order": {"agree": 0, "disagree": 2, "too_close_to_tell": 1}}, "r²SCAN against r²SCAN+rVV10": {"on_each_member's_sign": {"agree": 3, "disagree": 0}, "on_each_pair's_order": {"agree": 2, "disagree": 0, "too_close_to_tell": 1}, "mean_difference": 0.07, "mean_absolute_difference_as_percent_of_the_mean_size": 3.3, "mean_absolute_difference_in_changes_between_members_as_percent_of_their_mean_size": 109.4}, "PBEsol against r²SCAN+rVV10": {"on_each_member's_sign": {"agree": 3, "disagree": 0}, "on_each_pair's_order": {"agree": 0, "disagree": 2, "too_close_to_tell": 1}, "mean_difference": -0.145, "mean_absolute_difference_as_percent_of_the_mean_size": 6.9, "mean_absolute_difference_in_changes_between_members_as_percent_of_their_mean_size": 256.2}, "LDA against r²SCAN+rVV10": {"on_each_member's_sign": {"agree": 3, "disagree": 0}, "on_each_pair's_order": {"agree": 0, "disagree": 2, "too_close_to_tell": 1}, "mean_difference": -0.218, "mean_absolute_difference_as_percent_of_the_mean_size": 10.3, "mean_absolute_difference_in_changes_between_members_as_percent_of_their_mean_size": 432.8}, "one-shot HSE06 against r²SCAN+rVV10": {"on_each_member's_sign": {"agree": 3, "disagree": 0}, "on_each_pair's_order": {"agree": 2, "disagree": 0, "too_close_to_tell": 1}, "mean_difference": 0.144, "mean_absolute_difference_as_percent_of_the_mean_size": 6.8, "mean_absolute_difference_in_changes_between_members_as_percent_of_their_mean_size": 128.1}}}, {"quantity": "the solution energy in the top layer, against the dopants' and the host's own compounds, in eV for each atom of the first-named dopant", "methods_and_checks": ["Single points, in VASP unless another code is named, on r²SCAN+rVV10 structures that the learned potential PET-MAD searched, at 0 K with static nuclei. One-shot HSE06 is HSE06's energy and levels on r²SCAN+rVV10's orbitals, without self-consistency. Each member is in the lowest form that was found to keep its phase and its dopants' depth, and their sites in those needn't be alike. r²SCAN+rVV10's segregation energies, against 4 estimated from annealed surfaces (Y in ZrO2 and Al2O3, Ca in MgO and Mg in Al2O3): 143% off on average (our mark is 50%), and 3 are too large in size; 4 of 4 have the right sign. This missed our marks. Their trends across dopants, and the solution energies, are unchecked. A search with twice the effort, from another seed, found a lower form, by over 0.05 eV a cell, in 3 of 35 of the dopants' depths that keep their phase. The largest gain was 1.05 eV a cell, or 70% of their mean solution energy."], "members": [{"member": "HfO2", "r²SCAN+rVV10": 1.028, "r²SCAN": 1.111, "PBEsol": 1.01, "LDA": 0.935, "one-shot HSE06": 1.114}, {"member": "ZrO2", "r²SCAN+rVV10": 0.932, "r²SCAN": 1.013, "PBEsol": 0.883, "LDA": 0.81, "one-shot HSE06": 0.98}, {"member": "Hf0.5Zr0.5O2", "r²SCAN+rVV10": 0.95, "r²SCAN": 1.04, "PBEsol": 0.922, "LDA": 0.843, "one-shot HSE06": 1.04}], "agreement": {"margin": 0.03, "all methods": {"on_each_member's_sign": {"agree": 3, "disagree": 0}, "on_each_pair's_order": {"agree": 2, "disagree": 0, "too_close_to_tell": 1}}, "r²SCAN against r²SCAN+rVV10": {"on_each_member's_sign": {"agree": 3, "disagree": 0}, "on_each_pair's_order": {"agree": 2, "disagree": 0, "too_close_to_tell": 1}, "mean_difference": 0.0847, "mean_absolute_difference_as_percent_of_the_mean_size": 8.7, "mean_absolute_difference_in_changes_between_members_as_percent_of_their_mean_size": 9.4}, "PBEsol against r²SCAN+rVV10": {"on_each_member's_sign": {"agree": 3, "disagree": 0}, "on_each_pair's_order": {"agree": 2, "disagree": 0, "too_close_to_tell": 1}, "mean_difference": -0.0317, "mean_absolute_difference_as_percent_of_the_mean_size": 3.3, "mean_absolute_difference_in_changes_between_members_as_percent_of_their_mean_size": 32.3}, "LDA against r²SCAN+rVV10": {"on_each_member's_sign": {"agree": 3, "disagree": 0}, "on_each_pair's_order": {"agree": 2, "disagree": 0, "too_close_to_tell": 1}, "mean_difference": -0.107, "mean_absolute_difference_as_percent_of_the_mean_size": 11.1, "mean_absolute_difference_in_changes_between_members_as_percent_of_their_mean_size": 30.2}, "one-shot HSE06 against r²SCAN+rVV10": {"on_each_member's_sign": {"agree": 3, "disagree": 0}, "on_each_pair's_order": {"agree": 2, "disagree": 0, "too_close_to_tell": 1}, "mean_difference": 0.0747, "mean_absolute_difference_as_percent_of_the_mean_size": 7.7, "mean_absolute_difference_in_changes_between_members_as_percent_of_their_mean_size": 43.8}}}, {"quantity": "the change in the top's vacuum level over the bottom's, with the dopants in the top layer, in eV", "methods_and_checks": ["Single points, in VASP unless another code is named, on r²SCAN+rVV10 structures that the learned potential PET-MAD searched, at 0 K with static nuclei. One-shot HSE06 is HSE06's energy and levels on r²SCAN+rVV10's orbitals, without self-consistency. Each member is in the lowest form that was found to keep its phase and its dopants' depth, and their sites in those needn't be alike. It hasn't been checked against measurements. A search with twice the effort, from another seed, found a lower form, by over 0.05 eV a cell, in 3 of 35 of the dopants' depths that keep their phase. The largest gain was 1.05 eV a cell, or 70% of their mean solution energy. A doped film often has several nearly tied forms, and which is lowest can change the vacuum's step by 1 eV, or as much as its whole size."], "members": [{"member": "HfO2", "r²SCAN+rVV10": 0.76, "r²SCAN": 0.77, "PBEsol": 0.71, "LDA": 0.7}, {"member": "ZrO2", "r²SCAN+rVV10": 0.7, "r²SCAN": 0.7, "PBEsol": 0.65, "LDA": 0.65}, {"member": "Hf0.5Zr0.5O2", "r²SCAN+rVV10": 0.72, "r²SCAN": 0.73, "PBEsol": 0.68, "LDA": 0.67}], "agreement": {"margin": 0.05, "all methods": {"on_each_member's_sign": {"agree": 3, "disagree": 0}, "on_each_pair's_order": {"agree": 0, "disagree": 0, "too_close_to_tell": 3}}, "r²SCAN against r²SCAN+rVV10": {"on_each_member's_sign": {"agree": 3, "disagree": 0}, "on_each_pair's_order": {"agree": 1, "disagree": 0, "too_close_to_tell": 2}, "mean_difference": 0.00667, "mean_absolute_difference_as_percent_of_the_mean_size": 0.9, "mean_absolute_difference_in_changes_between_members_as_percent_of_their_mean_size": null}, "PBEsol against r²SCAN+rVV10": {"on_each_member's_sign": {"agree": 3, "disagree": 0}, "on_each_pair's_order": {"agree": 1, "disagree": 0, "too_close_to_tell": 2}, "mean_difference": -0.0467, "mean_absolute_difference_as_percent_of_the_mean_size": 6.4, "mean_absolute_difference_in_changes_between_members_as_percent_of_their_mean_size": null}, "LDA against r²SCAN+rVV10": {"on_each_member's_sign": {"agree": 3, "disagree": 0}, "on_each_pair's_order": {"agree": 0, "disagree": 0, "too_close_to_tell": 3}, "mean_difference": -0.0533, "mean_absolute_difference_as_percent_of_the_mean_size": 7.3, "mean_absolute_difference_in_changes_between_members_as_percent_of_their_mean_size": null}}}]}